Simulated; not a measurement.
{"formula": "Cu4GaTe5", "space_group": "R3m", "property": "relaxed structure and formation energy", "method": {"name": "r²SCAN+rVV10", "program": "dft"}, "notes": ["A learned potential took the relaxation's first steps, and DFT finished it. No distortion of lower symmetry was looked for, except any that an order of spins or orbitals brings, so the crystal may be unstable against one.", "The values with spin–orbit coupling rest on a further run, with no atom moved. All the others leave it out.", "The hull is built from a list of measured and predicted phases of these elements, in the same method. Most of those were relaxed by a learned potential and then loosely by DFT, which in a few left the potential's cell as it was.", "In our tests the cohesive energies of 22 transition metals missed by 0.4 eV per atom on average, and a compound carries its elements' errors in proportion.", "The states at the Fermi level are averaged over about 0.1 eV.", "A label such as Cu1 counts that element's sites, in the structure's order.", "The formation energy is relative to fcc Cu, α-Ga and trigonal Te.", "Our list of phases has no other structure of this formula, so none was compared."], "values": {"formation_energy_eV_per_atom": -0.122, "energy_above_hull_meV_per_atom": 50, "cohesive_energy_eV_per_atom": 3.33, "band_gap_eV": 0.0, "states_at_fermi_level_per_eV_per_atom": 0.56, "unenhanced_sommerfeld_coefficient_mJ_per_K2_per_mol_of_atoms": 1.32, "density_g_per_cm3": 6.28, "volume_Å3_per_atom": 25.45, "magnetic_order": "none", "formation_energy_with_spin_orbit_eV_per_atom": -0.119, "band_gap_with_spin_orbit_eV": 0.0, "states_at_fermi_level_with_spin_orbit_per_eV_per_atom": 0.52, "dimensions_of_bonding": 3, "is_polar": true, "nearest_neighbours_Å": {"Cu–Te": 2.5, "Ga–Te": 2.56}, "neighbours": {"Cu1, Cu3 and Cu4": "4 Te at 2.52 to 2.59 Å [CuTe₄ tetrahedron]", "Cu2": "4 Te (3 at 2.50 and 1 at 2.53 Å) [CuTe₄ tetrahedron]", "Ga": "4 Te (1 at 2.56 and 3 at 2.69 Å) [GaTe₄ tetrahedron, angles 101 to 117°]", "Te1, Te2 and Te4": "4 Cu at 2.52 to 2.53 Å", "Te3": "3 Cu at 2.50 Å and 1 Ga at 2.56 Å", "Te5": "1 Cu at 2.59 Å and 3 Ga at 2.69 Å"}, "lowest_mixture_of_other_formulas": [{"formula": "Cu2GaTe3", "space_group": "Cc", "share_of_atoms": 0.6, "formation_energy_eV_per_atom": -0.239, "structure_is_from": "Alexandria"}, {"formula": "CuTe", "space_group": "Pmmn", "share_of_atoms": 0.4, "formation_energy_eV_per_atom": -0.069, "structure_is_from": "the Materials Project"}], "energy_above_that_mixture_meV_per_atom": 50}, "structure": {"cell": {"a": 4.156, "c": 51.036}, "sites": [["Cu", "3a", 0, 0, 0], ["Cu", "3a", 0, 0, 0.1946], ["Cu", "3a", 0, 0, 0.3979], ["Cu", "3a", 0, 0, 0.7965], ["Ga", "3a", 0, 0, 0.5921], ["Te", "3a", 0, 0, 0.145], ["Te", "3a", 0, 0, 0.3485], ["Te", "3a", 0, 0, 0.5419], ["Te", "3a", 0, 0, 0.747], ["Te", "3a", 0, 0, 0.9493]], "relaxed_in": "r²SCAN+rVV10", "before_relaxation": {"source": "a calculated one from the Alexandria database", "space_group": "R3m", "cell": {"a": 4.213, "c": 52.004}, "sites": [["Cu", "3a", 0, 0, 0], ["Cu", "3a", 0, 0, 0.1944], ["Cu", "3a", 0, 0, 0.3978], ["Cu", "3a", 0, 0, 0.7964], ["Ga", "3a", 0, 0, 0.5921], ["Te", "3a", 0, 0, 0.1452], ["Te", "3a", 0, 0, 0.3487], ["Te", "3a", 0, 0, 0.5419], ["Te", "3a", 0, 0, 0.7472], ["Te", "3a", 0, 0, 0.9494]]}}, "notes_on_the_results": {"notes": ["Through their 4 Te, Cu1 and Cu2 each share corners with 9 Cu (Cu–Te–Cu 108 to 112°) and 3 Ga. Through their 4 Te, Cu3 and Cu4 each share corners with 12 Cu (Cu–Te–Cu 108 to 111°). Through its 4 Te, Ga shares corners with 6 Cu and 6 Ga (Ga–Te–Ga 101°).", "No lower state came from starting with parallel or opposed spins. The first, coarse run had moments, which died in the relaxation."], "on_the_method": {"known_error": "On compounds with a large volume per atom in our tests, it missed measured formation enthalpies by 0.06 eV per atom and volumes by 1.7% on average. Its competing phases and elements may have used any of our builds. Put on one zero, their energies agreed within 0.13 meV per atom in nine of ten, but about one magnetic run in fifty ended in another state."}}, "run_times": {"relaxation_and_ground_state": ["The learned potential PET-MAD, first guess at the structure, which DFT may not use (10 atoms): 12 s on 4 vCPUs (AMD EPYC).", "r²SCAN+rVV10 single point, 5 runs (10 atoms): from 15 s (169 k-points, light settings) to 30 s (361 k-points) on 4 vCPUs (AMD EPYC), summing to 1.7 min.", "r²SCAN+rVV10 single point, 7 runs (spin-polarised, light settings): from 10 s (10 atoms, 169 k-points) to 40 s (20 atoms, 100 k-points) on 16 vCPUs (AMD EPYC), summing to 2.4 min.", "r²SCAN+rVV10 relaxation, 2 runs (10 atoms, 196 k-points, spin-polarised, 6 steps): 22 to 24 s each on 16 vCPUs (AMD EPYC).", "r²SCAN+rVV10 single point with band energies (10 atoms, 200 k-points, bands at 111 k-points): 15 s on 16 vCPUs (AMD EPYC).", "r²SCAN+rVV10 single point with density of states (10 atoms, 100 k-points, 800-point k-mesh for the density of states): 13 s on 16 vCPUs (AMD EPYC).", "r²SCAN+rVV10+SOC single point with density of states (10 atoms, 100 k-points, 800-point k-mesh for the density of states): 31 s on 16 vCPUs (AMD EPYC).", "Together these used 74 vCPU-minutes."]}}